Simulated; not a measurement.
{"formula": "KBC4N4", "space_group": "I4_1/a", "property": "lattice thermal conductivity", "of": {"temperature_K": 300}, "method": {"name": "the phonons' Boltzmann equation with three-phonon, four-phonon and isotope scattering, and wave-like tunnelling between branches, on forces from r²SCAN", "program": "The DFT code, phono3py 4.13 and FourPhonon 1.3, with our own scripts for the force constants", "known_error": "In our tests near 300 K, some in PBEsol, crystals that were too anharmonic for this method or had imaginary modes came out at 0.3 to 4 times the measured value."}, "notes": ["The crystal is taken as perfectly ordered, and any mixing of its elements on one kind of site, as in a solid solution, would usually lower the conductivity, and greatly if their masses differ widely.", "Wavevectors q are in the reciprocal axes of the conventional cell.", "The remaining notes are on the crystal's structure and ground state.", "The gap in r²SCAN is typically 20 to 30% too narrow, by our tests."], "caution": "Some of these results are doubtful; see the notes after them.", "values": {"conductivity_W_per_m_K": null}, "structure": {"origin_choice": 2, "cell": {"a": 6.992, "c": 14.18}, "sites": [["K", "4a", 0, 0.25, 0.125], ["B", "4b", 0, 0.25, 0.625], ["C", "16f", 0.1075, 0.0974, 0.6883], ["N", "16f", 0.1872, 0.4845, 0.2672]], "relaxed_in": "r²SCAN", "starting_structure": "a calculated one from the Materials Project"}, "ground_state": {"method": "r²SCAN", "program": "dft", "energy_above_hull_meV_per_atom": 403, "magnetic_order": "none"}, "notes_on_the_results": {"notes": ["The conductivity isn't settled, since the calculation gives its phonons a mean width of 52.9% of their frequencies, counting none as over 100%, which is too wide for the method, whose limit is 8%. That width may be the method's error, since the crystal has stiff bonds, with phonons up to 2297 cm⁻¹, and where such bonds swing, as in a molecular ion, this method can overstate four-phonon scattering. Without four-phonon scattering, whose calculated rates are unsure once they are so high, the mean width would be 6.2%. The fitted force constants give no imaginary phonon.", "The solution itself came to 1.76 W/(m K), as a mean over directions. That and the figures below may be far off, and count as no values. In our tests, crystals that were too anharmonic mostly came out at 0.4 to 0.9 times their measured conductivities, but CuI at 4 times. The force constants were fitted to the forces in 70 randomly displaced supercells, with Born charges found by perturbation theory with r²SCAN.", "By direction, the solution came to 1.81 W/(m K) in the plane of a and b, and 1.66 along c.", "The heat capacity is 1.62 MJ/(m³ K). In displacements as large as classical thermal motion's, the cubic forces are 17% of the harmonic ones. The strongest bonds set that figure, which says little of a loosely held atom. Over all the modes, most of which carry little heat, the phonons' widths are on average 52.9% of their frequencies, and would be 6.2% without four-phonon scattering. Four-phonon collisions make 53% of the scattering of those that carry the heat.", "Half of the heat is carried by phonons below 34 cm⁻¹, and nine tenths below 74, in a spectrum that reaches 2297 and whose widest gap runs from 964 to 2292. Half is carried by free paths of over 2.0 nm, in modes that hold 0.62% of the heat capacity. Half is carried by phonons that are faster than 2.1 km/s, and half by those that live longer than 0.91 ps. These medians follow whichever modes still carry the heat, so more scattering can raise them.", "By frequency, 11% of the heat is carried below 20 cm⁻¹, and from there, in steps of 10 cm⁻¹, the shares are 34, 18, 12, 8, 5, 4, 2 and 2%, with 4% above 100. By branch, counted from the lowest at each wavevector, the first 6 carry 24, 31, 28, 2, 3 and 2%, and the other 54 together 9%.", "These are the 8 modes with the largest shares of the heat on this mesh of 294 wavevectors, each with its number of equivalent wavevectors, its frequency, speed and lifetime, and their joint share: branch 3 at q = (1/7, 0, 0), ×4, 25 cm⁻¹, 3.7 km/s, 2.8 ps, 9.6%; branch 2 at q = (1/7, 0, 1/3), ×8, 23 cm⁻¹, 2.2 km/s, 1.9 ps, 4.4%; branch 3 at q = (1/7, 0, 1/3), ×8, 38 cm⁻¹, 3.4 km/s, 0.78 ps, 4.3%; branch 1 at q = (1/7, 0, 1/3), ×8, 21 cm⁻¹, 2.0 km/s, 2.1 ps, 4.0%; branch 1 at q = (1/7, 0, 0), ×4, 13 cm⁻¹, 2.4 km/s, 2.7 ps, 3.8%; branch 2 at q = (1/7, 1/7, 0), ×4, 21 cm⁻¹, 2.5 km/s, 2.5 ps, 3.7%; branch 2 at q = (1/7, 0, 0), ×4, 15 cm⁻¹, 2.1 km/s, 3.0 ps, 3.5%; branch 2 at q = (1/7, 1/7, 1/3), ×8, 28 cm⁻¹, 2.1 km/s, 1.6 ps, 3.2%. The modes nearest Γ also stand for the longer waves that the mesh misses, so their shares, and those of the lowest frequencies, depend on the mesh. The four-phonon rates are sampled at random, so the lifetime and share of a mode that is scattered mostly that way can be far off.", "It would be 10% higher without four-phonon scattering, the same with one isotope of each element, and the same by relaxation times. Tunnelling between modes gives 94% of it, or 1.7 W/(m K), which is left out of the shares of the heat above. In grains of 100 nm, whose walls scatter every phonon, it is 1.76 W/(m K), or 100% as much. That includes 1.7 W/(m K) of tunnelling, which was calculated again with the walls' scattering added to the modes' widths. Of the heat in those grains, tunnelling aside, half is carried below 34 cm⁻¹ and nine tenths below 74, and the lowest three branches carry 83%. With tunnelling, the conductivity within such a grain is 1.81 W/(m K) along a, 1.81 along b and 1.66 along c. Tunnelling isn't calculated again for the mean values without four-phonon scattering and with one isotope of each element, but is held at 1.7 W/(m K).", "By the fitted force constants, the lowest optical mode at Γ is 72 cm⁻¹, with 60% of its kinetic energy on N, 21% on C and 17% on K; and the lowest mode of the waves that double the cell, at the zone-boundary point q = (0, 0, 1), is 40 cm⁻¹, moving the atoms mostly perpendicular to c, with 43% of its kinetic energy on N, 32% on K and 21% on C. Under 40 cm⁻¹ the fit can be off by tens of cm⁻¹, and can hide a weak instability. A mode can be low because its atoms are heavy, so these shares needn't show which atom is held most loosely.", "At 300 K its phonons are strongly damped. Heat then also shifts their frequencies, which is left out, and can change the value by a third or more. The widths and the four-phonon share may be too high, and the conductivity too low, since the crystal has stiff bonds, with phonons up to 2297 cm⁻¹, and where such bonds swing, as in a molecular ion, this method can overstate four-phonon scattering.", "A separate calculation of its harmonic spectrum, by frozen waves, found no imaginary mode at its own wavevectors."]}, "run_times": {"this_property": ["Drawing of randomly displaced supercells: 3 s on 4 vCPUs (AMD EPYC).", "r²SCAN single point, 50 runs: from 6 s (100 atoms, 2 k-points) to 30 s (100 atoms, 6 k-points) on 16 vCPUs, summing to 12 min.", "r²SCAN single point, 24 runs: from 10 s to 25 s (both of those: 60 atoms, 4 k-points) on 4 vCPUs, summing to 7.0 min.", "r²SCAN DFPT permittivity and Born charges with their ground state (20 atoms, 32 k-points, further k-points of its own for the field's response): 9 s on 16 vCPUs (Intel Xeon).", "phono3py and FourPhonon, phonon Boltzmann transport with three-phonon scattering and randomly sampled four-phonon processes, after a fit of force constants to given forces (20 atoms, 294 three-phonon q-points): 4.3 min on 16 vCPUs (AMD EPYC).", "Together these used 4.9 vCPU-hours."]}}